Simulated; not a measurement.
{"formula": "Sr2ZnAsN", "space_group": "P2_1/m", "property": "band gap", "method": {"name": "HSE06, without phonons or spin–orbit coupling, but for the values that name the coupling", "program": "dft", "known_error": "In our tests on 150 semiconductors to which it gave 1 to 4 eV, HSE06 missed the measured gap by 0.3 eV on average, and was up to about 1 eV too narrow in ionic ones."}, "notes": ["HSE06's band edges were sought on its k-mesh, at points where the ground state's bands lie at or near their edges, and where its own levels pointed to a narrower gap. So a place that symmetry doesn't fix is usually taken from those bands, and is only rough.", "Coordinates of k are in the reciprocal axes of the conventional cell."], "values": {"band_gap_eV": 1.51, "gap_type": "indirect", "valence_top_at": "Γ", "conduction_bottom_at": "near k = (0.33, 0.5, −0.25)", "least_direct_gap_eV": 1.54, "least_direct_gap_at": "Γ", "band_gap_with_spin_orbit_eV": 1.51}, "structure": {"cell": {"a": 6.885, "b": 4.024, "c": 8.589, "beta": 108.11}, "sites": [["Sr", "2e", 0.1851, 0.25, 0.3767], ["Sr", "2e", 0.2015, 0.25, 0.9665], ["Zn", "2e", 0.5355, 0.25, 0.751], ["As", "2e", 0.6789, 0.25, 0.3008], ["N", "2e", 0.8265, 0.25, 0.8278]], "relaxed_in": "r²SCAN", "starting_structure": "a calculated one from the Alexandria database"}, "ground_state": {"method": "r²SCAN", "program": "dft", "energy_above_hull_meV_per_atom": 0, "band_gap_eV": 1.09, "magnetic_order": "none"}, "notes_on_the_results": {"notes": ["Spin–orbit coupling doesn't change the gap in r²SCAN on this structure, and so is taken not to change HSE06's."]}, "run_times": {"this_property": ["HSE06 single point with band energies (10 atoms, 72 k-points, bands at 5 k-points): 26 s on 16 vCPUs (AMD EPYC).", "r²SCAN+SOC single point with band energies (10 atoms, 48 k-points, with a search for the band edges over many further k-points): 12 s on 16 vCPUs (AMD EPYC).", "Together these used 10 vCPU-minutes.", "Of these, the runs added for a study of the band edges with spin–orbit coupling (methods run: r²SCAN+SOC) used 3.2 vCPU-minutes.", "A calculation may also rest on runs that weren't added for it."]}}